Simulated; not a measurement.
{"formula": "Cs2Li2SnI6", "space_group": "C2/m", "property": "orbital make-up of the electronic states", "method": {"name": "r²SCAN+rVV10, with Löwdin's projections of the states", "program": "our DFT code", "known_error": "In our tests on 61 crystals, our DFT code and VASP agreed within 0.05 eV on a centre and 1 point on a share nine times in ten, but another choice of orbitals often changes a share by 10 to 60% of itself, and typically moves a centre by 0.1 eV, or by 0.3 for an early metal's d and 0.7 for a metal's p."}, "notes": ["Our DFT code projects the states on free atoms' orbitals, made orthogonal by Löwdin's method, and our own script averages over energy, so counts and shares are approximate.", "A shell's centre is the mean energy of the middle 80% of its filled states, over all its element's atoms, and its marks are the means around their 10% and 90% points. Its count includes its share of the bonds, so a formally empty shell has one too.", "Energies are from the valence-band top, and states are counted down to −17 eV. A shell may have gaps between its marks, so its centre is a mean and needn't be a level. Weight in a distant band can pull a mark far out, and the centre too.", "The shares of the highest filled and the lowest empty state are means over any states that are degenerate with them. Those within 0.3 eV can differ, since a flatter band nearby can outweigh that state.", "The rest of the states lies in shells that aren't named, such as most elements' outer s, or in no orbital, as between the atoms. Most metals' empty p shells aren't projected on, so their neighbours' counts and shares take in part of that weight.", "The empty d shell of Cs isn't projected on, so the other atoms' shares take in part of that weight.", "These states are calculated without spin–orbit coupling, which would split Cs 5p, I 5p and Sn 5p.", "The remaining notes are on the crystal's structure and ground state.", "The gap of a halide in r²SCAN+rVV10 is typically 25 to 35% too narrow, by our tests.", "With spin–orbit coupling a gap in r²SCAN+rVV10 is usually too narrow, so it needn't be nearer the real one than the gap without."], "structure": {"cell": {"a": 14.824, "b": 8.515, "c": 8.701, "beta": 117.97}, "sites": [["Cs", "4i", 0.2219, 0, 0.6951], ["Li", "4i", 0.4359, 0, 0.2529], ["Sn", "2a", 0, 0, 0], ["I", "4i", 0.2396, 0, 0.1505], ["I", "8j", 0.0464, 0.2477, 0.2981]], "relaxed_in": "r²SCAN+rVV10", "starting_structure": "a calculated one from the Alexandria database"}, "values": {"filled_shells": {"Cs 5p": {"electrons_per_atom": 6.0, "centre_eV": -7.95, "lower_mark_eV": -8.0, "upper_mark_eV": -7.9}, "Sn 5s": {"electrons_per_atom": 2.0, "centre_eV": -5.21, "lower_mark_eV": -7.6, "upper_mark_eV": -0.2}, "Sn 5p": {"electrons_per_atom": 1.6, "centre_eV": null, "lower_mark_eV": null, "upper_mark_eV": -2.2}, "I 5p": {"electrons_per_atom": 5.6, "centre_eV": -1.67, "lower_mark_eV": -2.9, "upper_mark_eV": -0.9}}, "shares_within_0.3_eV_of_the_valence_band_top_percent": {"I 5p": 74, "Sn 5s": 23, "the rest": 3}, "shares_within_0.3_eV_of_the_conduction_band_bottom_percent": {"Sn 5p": 57, "I 5p": 14, "the rest": 29}, "shares_of_the_highest_filled_state_percent": {"I 5p": 74, "Sn 5s": 23, "the rest": 2}, "shares_of_the_lowest_empty_state_percent": {"Sn 5p": 55, "I 5p": 9, "the rest": 37}}, "ground_state": {"method": "r²SCAN+rVV10", "program": "our DFT code", "energy_above_hull_meV_per_atom": 75, "magnetic_order": "none"}, "notes_on_the_results": {"notes": ["Part of Sn 5p lies far down, among the s bands, which pull its lower mark down to −11.6 eV, and can pull its centre too, which comes out at −3.71 eV, so neither is given as a value.", "The highest energy at which Cs 5p holds most of the states is −7.91 eV, and the next band begins 1.40 eV above that."]}, "run_times": {"this_property": ["Our DFT code, r²SCAN+rVV10 single point with density of states (11 atoms, 4×4×4 k-mesh, 648-point k-mesh for the density of states): 84 s on 16 vCPUs (Intel Xeon)."]}}